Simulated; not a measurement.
{"material": "amorphous Ta₈₅W₁₅ oxide", "nominal_atomic_percent": {"O": 72.03, "Ta": 23.78, "W": 4.2}, "how_its_cells_were_made": "The learned potential PET-MAD-S 1.6 cooled 6 melts of about 101 atoms (starting temperature 4100 to 4400 K) at 90 to 97 K/ps, with its pressure corrected to DFT's, to 45% of their starting temperature, and then to 300 K in a few ps. VASP, in r²SCAN+rVV10 without spin, then relaxed each glass's atoms and volume at 0 K. Springs kept the hot anions from pairing. So fast a quench leaves more disorder than a real glass has, and the composition may really crystallise or unmix.", "cell": "Number 2 of 6. One cell's values scatter about the glass's.", "atoms_in_the_cell": {"O": 72, "Ta": 24, "W": 4}, "structure": {"method": "A learned potential's quench, last relaxed in r²SCAN+rVV10 by our DFT code.", "cubic_cell_side_angstrom": 11.418, "positions_angstrom": {"O": [[10.61, 2.77, 10.73], [0.02, 5.58, 8.68], [1.31, 4.65, 5.12], [5.08, 3.33, 8.11], [6.41, 6.87, 11.28], [6.41, 5.68, 5.07], [6.9, 2.72, 2.74], [4.24, 0.98, 9.6], [6.59, 3.08, 10.42], [3.98, 9.01, 5.06], [9.45, 0.94, 9.14], [6.9, 11.23, 6.18], [8.74, 9.97, 8.0], [11.04, 5.14, 11.32], [6.14, 8.97, 1.65], [7.64, 7.06, 2.84], [6.6, 0.01, 8.96], [4.17, 0.48, 4.99], [4.81, 7.34, 7.1], [11.04, 8.19, 7.24], [2.3, 8.77, 7.21], [10.73, 9.96, 5.17], [6.51, 8.48, 5.21], [3.11, 2.93, 5.11], [3.11, 1.23, 7.19], [10.82, 5.71, 5.98], [2.1, 3.56, 7.83], [1.87, 10.82, 5.48], [6.65, 5.39, 7.82], [1.24, 7.76, 5.09], [1.67, 5.94, 3.03], [10.45, 10.46, 10.67], [1.78, 1.22, 3.59], [0.79, 1.65, 6.26], [3.42, 10.91, 2.15], [2.99, 3.28, 10.25], [8.28, 7.3, 6.89], [2.52, 3.63, 2.43], [0.75, 10.2, 2.88], [1.62, 10.6, 0.24], [8.04, 4.31, 1.03], [9.37, 6.97, 0.82], [8.61, 4.52, 9.35], [4.73, 10.34, 7.34], [2.93, 10.11, 9.37], [11.27, 0.9, 1.2], [8.48, 1.46, 0.43], [5.07, 10.11, 11.27], [2.58, 1.69, 0.87], [9.64, 0.79, 6.68], [5.89, 10.43, 3.52], [9.48, 7.56, 9.72], [0.4, 10.72, 7.83], [8.31, 4.68, 3.7], [0.52, 0.86, 9.67], [4.89, 4.27, 3.57], [5.89, 8.84, 9.38], [7.66, 2.3, 7.77], [4.92, 3.44, 0.91], [5.91, 0.95, 1.16], [0.42, 8.62, 10.01], [2.36, 5.14, 0.48], [0.47, 7.62, 0.88], [6.66, 2.95, 5.47], [8.15, 9.12, 11.13], [10.71, 5.34, 2.61], [3.58, 6.16, 4.81], [10.91, 3.17, 8.1], [10.4, 7.6, 3.66], [8.56, 9.79, 3.62], [2.21, 6.16, 7.14], [10.0, 9.46, 1.51]], "Ta": [[3.53, 2.44, 8.55], [4.8, 10.61, 9.22], [1.13, 10.35, 9.87], [0.22, 6.26, 4.41], [7.0, 2.6, 0.82], [10.41, 4.32, 9.67], [0.94, 4.88, 7.16], [0.78, 9.51, 6.35], [6.5, 6.73, 6.52], [7.08, 8.75, 3.44], [2.99, 4.51, 4.03], [10.29, 8.5, 11.3], [8.82, 5.69, 2.06], [10.48, 9.43, 3.35], [0.76, 5.85, 1.22], [5.15, 10.79, 1.7], [9.4, 8.26, 8.01], [1.51, 0.21, 1.87], [11.02, 1.23, 7.83], [10.16, 0.96, 11.01], [3.23, 7.56, 6.08], [5.18, 10.45, 5.5], [7.94, 0.33, 7.66], [6.93, 3.69, 8.67]], "W": [[3.18, 3.37, 0.65], [2.35, 1.21, 5.36], [6.48, 8.57, 11.1], [6.63, 3.95, 4.11]]}}, "density": {"method": "The volume that VASP's r²SCAN+rVV10 gave after the learned potential's quench.", "known_error": "It was 4% from the measured density (root mean square) in 45 oxide glasses and dense films.", "g_per_cm3": 6.95}, "thermal_conductivity": {"method": "Calculated by the harmonic theory of Allen and Feldman, in r²SCAN+rVV10 without spin, by our plane-wave PAW DFT code. That relaxed the cell's atoms again at its volume, to 0.003 eV/Å, and found its force constants by perturbation theory, at 500 eV and Γ. They were interpolated to 4×4×4 wavevectors, with the long-ranged forces of the Born charges. A mode's diffusivity sums its couplings to the others by the heat flux, and we gave that sum's delta function a Gaussian's standard deviation of 1.1 meV, which is four spacings of the lower half of the modes. The modes have Bose–Einstein statistics, and the structure is frozen at every temperature. Anharmonicity, the long free paths of sound waves, any electrons' heat and a film's interfaces are left out.", "known_error": "It usually reads low, and it failed its check on films. For about 55 bulk oxide glasses at room temperature, it gave a median 0.8 of the measured value, and 0.65 to 1.1 for eight in ten. About a quarter of those were measured as diffusivities, which we multiplied by our own heat capacities. For 19 oxide and nitride films the median was 0.8 too, but that range was 0.5 to 1.6, and it predicted the changes between one laboratory's films no better than assuming none. In–Zn and In–Ga–Zn oxides read 0.45 to 0.75, and no oxide of Hf or Zr could be checked. Other temperatures are nearly unchecked, and the cold values can be much lower still, as Si₃N₄'s was at 100 K.", "at_300_k_w_per_m_k": 0.621, "along_x_y_and_z_at_300_k_w_per_m_k": [0.621, 0.583, 0.66], "by_temperature_w_per_m_k": {"100 K": 0.339, "150 K": 0.448, "200 K": 0.525, "250 K": 0.58, "300 K": 0.621, "400 K": 0.676, "500 K": 0.708, "600 K": 0.729}}, "dielectric_response": {"method": "Perturbation theory in r²SCAN+rVV10 by our DFT code, on a shifted 2×2×2 mesh, with the ions' part from the harmonic modes at Γ. One soft mode can dominate that part in a cell.", "known_error": "These weren't themselves checked against measurements. In 356 oxide cells both constants were a median 2% above those of a method in VASP, whose static constant erred by about 25% against measured oxides. That one was 1.6 to 1.8 times too high for five of nine films with much La or Zr, and only 0.4 to 0.6 of the four highest measured constants, those of Nb₂O₅, SrTa₂O₆, LaLuO₃ and a bismuth borate.", "electronic_dielectric_constant": 4.17, "static_dielectric_constant": 21.9, "mean_born_charges_e": {"O": -2.5, "Ta": 6.46, "W": 6.28}}, "run_times": ["r²SCAN+rVV10 relaxation, perturbation theory with a field and Allen–Feldman sums in our DFT code (100 atoms): 573 s on 16 vCPUs (AMD EPYC)."]}